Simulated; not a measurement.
{"formula": "BN", "space_group": "F-43m", "property": "a dopant's or impurity's charge states, levels and formation energy", "of": {"defect": "Sr on B's site"}, "series": ["Guests on B's site in BN (F-43m)", "Sr on B's site in different crystals"], "results": {"r²SCAN": {"method": {"name": "r²SCAN supercell at one k-point, searched from several starting structures in PBEsol, corrected for its size, and set against HSE06's band edges, with the energies of the states that are stable or nearly so from a larger supercell of 280 atoms", "program": "VASP 6.6.1 for the supercells and the alignment of the band edges, and our DFT code for the host's permittivities, gap in HSE06 and competing phases, with our own scripts for the search, the relaxations and the size correction", "known_error": "As it's run here, 23 levels of single acceptors were 0.20 eV from measured ones on average, or 48% of their mean depth, and mostly too deep. It gave no value for 1 more, which may be the harder ones. The tests of the method as it's run here weren't blind: the calculation, and our rules for which values count, were refined after results on those cases had been seen, though nothing was fitted to them. With earlier builds and no larger supercell, a blind test missed our pass mark on 15 acceptors, whose depths were 0.20 eV from measured ones on average (75% of the mean depth), and mostly too large. Localised holes have come out as much as 0.8 eV too deep, which for Zn in Ga₂O₃ was 108% of the measured depth. Formation energies were checked only for 8 interstitial 3d metals in Si, and were 0.43 eV (16%) from measured ones on average, and mostly too low.", "formation_energies": "They are VASP's, all lowered by 0.14 eV, which is our DFT code's difference from it on single points at a charge of −1, each with its own elements. That is because VASP's PAW files here are lighter."}, "values": {"host_band_gap_in_HSE06_eV": 5.79, "stable_charges": [1, 0, -1], "further_charges_may_be_stable": true, "transition_levels": [{"charges": "+1/0", "above_valence_band_eV": null, "below_conduction_band_eV": null}, {"charges": "0/-1", "rests_on": "the carrier's orbital in the distorted cell without it, which avoids self-interaction", "above_valence_band_eV": 2.3, "below_conduction_band_eV": 3.49, "kind": "hole localised at the defect"}], "formation_energy_with_fermi_level_at_valence_band_top_eV": {"+1": null, "0": 14.93, "-1": 17.23}, "formation_energy_with_fermi_level_in_mid_gap_eV": 14.34, "growth_for_these_energies": {"favours_the_defect": "most", "chemical_potentials_from_elements_at_0_K_eV": {"Sr": -1.38, "B": -1.6}, "in_equilibrium_with": ["N₂ gas at 1000 K and 1 bar", "solid Sr₃B₂N₄ from OQMD"]}, "unpaired_electrons": {"+1": null, "0": 1, "-1": 0}, "capture_of_a_carrier": {"charge_before": 0, "captures": "electron", "zero_phonon_line_eV": 3.49, "relaxation_energy_eV": 0.66, "mean_phonon_energy_meV": 108, "huang_rhys_factor": 6.1, "classical_barrier_to_nonradiative_capture_eV": 3.03, "emission_peak_if_radiative_eV": 2.83, "emission_width_at_300_K_eV": 0.64}}, "bader_charges": {"method": "Bader's partition of r²SCAN's density in our DFT code, on VASP's structures and spins, in units of e. They are usually much smaller than formal charges.", "by_the_cell's_charge": {"+2": {"guest": 1.42, "atom_that_it_replaces": 2.26, "nearest_neighbours": [{"element": "N", "count": 4, "mean_charge": -1.88, "in_the_perfect_crystal": -2.26}]}, "+1": {"guest": 1.39, "atom_that_it_replaces": 2.26, "nearest_neighbours": [{"element": "N", "count": 4, "mean_charge": -2.0, "in_the_perfect_crystal": -2.26}]}, "−1": {"guest": 1.3, "atom_that_it_replaces": 2.26, "nearest_neighbours": [{"element": "N", "count": 4, "mean_charge": -2.26, "in_the_perfect_crystal": -2.26}]}}}, "second_code": {"method": "Our DFT code repeated the stable states in r²SCAN as single points on VASP's structures and spins, with its own PAW files and its own energies of the elements. It then searched each for a lower electronic state, with the spin free and the atoms held. The structures, the band edges, any change in a larger supercell and any hydrogen-like estimate are taken from the first calculation, so those aren't checked. For a localised carrier only the closed shell at its structure was repeated, since its energy is taken from that.", "levels_above_valence_band": {"(0/−1)": {"VASP_eV": 2.3, "dft_eV": 2.29, "difference_as_percent_of_the_gap": -0.2}}, "formation_energy_from_the_elements_in_mid_gap": {"VASP_eV": 14.69, "dft_eV": 14.56, "difference_as_percent": -0.9}, "search_by_charge": {"+2": "It found no state more than 0.05 eV lower.", "+1": "It found no state more than 0.05 eV lower.", "−1": "It found no state more than 0.05 eV lower."}}}, "HSE06": {"method": {"name": "HSE06 supercell at one k-point, with the atoms relaxed from where r²SCAN left them after a search in PBEsol, and also from where the other hybrid did, and corrected for its size, with r²SCAN's changes of energy in a larger supercell of 280 atoms", "program": "Our DFT code, after the semilocal runs in VASP 6.6.1, with our own scripts for the search, the relaxations and the size correction", "known_error": "As it's run here, 22 levels of single acceptors were 0.12 eV from measured ones on average, or 29% of their mean depth. It gave no value for 2 more, which may be the harder ones. The tests of the method as it's run here weren't blind: the calculation, and our rules for which values count, were refined after results on those cases had been seen, though nothing was fitted to them. It usually binds a localised hole less deeply than the study in r²SCAN does."}, "values": {"host_band_gap_eV": 5.79, "stable_charges": null, "transition_levels": [{"charges": "+2/+1", "above_valence_band_eV": null, "below_conduction_band_eV": null}, {"charges": "+1/0", "above_valence_band_eV": null, "below_conduction_band_eV": null}, {"charges": "0/-1", "above_valence_band_eV": 1.96, "below_conduction_band_eV": 3.83}], "capture_of_a_carrier": {"charge_before": 0, "captures": "electron", "zero_phonon_line_eV": 3.83, "relaxation_energy_eV": 0.74, "mean_phonon_energy_meV": 94, "huang_rhys_factor": 7.8, "classical_barrier_to_nonradiative_capture_eV": 3.25, "emission_peak_if_radiative_eV": 3.1, "emission_width_at_300_K_eV": 0.64}}}, "DD-RSH-CAM": {"method": {"name": "DD-RSH-CAM supercell at one k-point, with the atoms relaxed from where r²SCAN left them after a search in PBEsol, and also from where the other hybrid did, and corrected for its size, with r²SCAN's changes of energy in a larger supercell of 280 atoms", "program": "Our DFT code, after the semilocal runs in VASP 6.6.1, with our own scripts for the search, the relaxations and the size correction", "known_error": "As it's run here, 20 levels of single acceptors were 0.53 eV from measured ones on average, or 122% of their mean depth, and mostly too deep. We count that as a miss. It gave no value for 4 more, which may be the harder ones. The tests of the method as it's run here weren't blind: the calculation, and our rules for which values count, were refined after results on those cases had been seen, though nothing was fitted to them. Localised holes have come out over 1 eV too deep, which for Li in MgO is over 150% of the measured depth."}, "values": {"host_band_gap_eV": 6.54, "stable_charges": null, "transition_levels": [{"charges": "+3/+2", "above_valence_band_eV": null, "below_conduction_band_eV": null}, {"charges": "+2/+1", "above_valence_band_eV": null, "below_conduction_band_eV": null}, {"charges": "+1/0", "above_valence_band_eV": null, "below_conduction_band_eV": null}, {"charges": "0/-1", "above_valence_band_eV": 2.38, "below_conduction_band_eV": 4.16}], "capture_of_a_carrier": {"charge_before": 0, "captures": "electron", "zero_phonon_line_eV": 4.16, "relaxation_energy_eV": 0.79, "mean_phonon_energy_meV": 95, "huang_rhys_factor": 8.3, "classical_barrier_to_nonradiative_capture_eV": 3.57, "emission_peak_if_radiative_eV": 3.37, "emission_width_at_300_K_eV": 0.66}}}}, "agreement": "This defect has no settled list of stable charges in HSE06 or DD-RSH-CAM, so the functionals aren't compared on those, or on whether it has donor or acceptor levels. The one level that can be compared is (0/−1): r²SCAN, HSE06 and DD-RSH-CAM put it 40%, 34% and 36% of the way up their gaps, and differ by 6% of the gap. Levels that aren't settled in r²SCAN, HSE06 and DD-RSH-CAM are left out of this comparison, and may differ more. These results aren't independent: the hybrids start from r²SCAN's structures and spins, or from each other's, and try no other charge, and r²SCAN takes HSE06's band edges. At a charge of +1 their spins differ, with a net moment of 2 μB in r²SCAN, 0 μB in HSE06 and 0 μB in DD-RSH-CAM.", "formation_energy_from_the_elements_in_mid_gap": {"about": "The guest comes from its element at 0 K, and any atom that it replaces returns to its own, so no compound limits their chemical potentials. The Fermi level is in the middle of HSE06's gap, and each method has its own lowest charge there. The elements have r²SCAN's structures and magnetic orders in each method, but for weak moments and moves worth under 0.05 eV, and any change that r²SCAN found in a larger supercell is added in each. Unless it's noted otherwise, the r²SCAN and rev-vdW-DF2 values are VASP's, shifted by our DFT code's difference from it on single points in r²SCAN. The HSE06 value comes from the same code and supercells as its levels, with no dispersion forces. The rev-vdW-DF2 value comes from single points in VASP on r²SCAN's structures and spins, at each charge within 0.5 eV of the lowest in r²SCAN. HSE06's and rev-vdW-DF2's formation energies haven't been checked against measurements.", "r²SCAN": {"program": "VASP, shifted towards our DFT code", "charge": -1, "energy_eV": 14.56}, "HSE06": {"no_value": "It isn't settled in this method."}, "rev-vdW-DF2": {"program": "VASP, shifted towards our DFT code", "charge": -1, "energy_eV": 14.08}, "agreement": {"on_the_sign": "they agree", "spread_eV": 0.48, "spread_as_percent_of_the_mean_size": 3}}, "explaining_quantities": {"about": "These are for the first supercell, and the charges that came out stable, except those whose energy is only an estimate. Each functional relaxes from the last one's structure, and stops once it's predicted to gain under 8 meV more (16 in r²SCAN, after its first step), so distances may be a few hundredths of an Å off its own minimum, or still the last one's. One k-point can split bonds that should be equal, by as much as 6% for a soft centre in a narrow gap, and so a splitting of that size doesn't show a real distortion. A guest's move off its site may be false too. Orbitals are Kohn–Sham ones at the supercell's one k-point, which misses the band edges, and count from that functional's own valence-band top with no correction for the cell's charge, so they aren't transition levels. The nearest atoms needn't all be bonded.", "host_band_edges_on_r²SCAN's_structure_with_the_mean_potentials_aligned": {"r²SCAN": {"valence_band_top_eV": 0.0, "conduction_band_bottom_eV": 4.98}, "HSE06": {"valence_band_top_eV": -0.7, "conduction_band_bottom_eV": 5.09}}, "host_static_permittivity_in_r²SCAN_principal_values": [6.9, 6.9, 6.9], "r²SCAN": {"moments_and_shares": "within VASP's atomic spheres", "nearest_atoms_of_the_replaced_atom_Å": {"N": [1.56, 1.56, 1.56, 1.56]}, "by_charge": {"+2": {"is_settled": false, "nearest_atoms_Å": {"N": [2.01, 2.01, 2.04, 2.06]}, "guest_off_its_site_Å": 0.07, "largest_move_of_a_host_atom_Å": 0.49, "the_cell's_moment_μB": 3, "moment_on_the_guest_μB": 0.5, "highest_filled_orbital": {"eV": 0.12, "percent_on_the_guest": 24}, "lowest_empty_orbital": {"eV": 0.74, "percent_on_the_guest": 20}}, "+1": {"is_settled": false, "nearest_atoms_Å": {"N": [1.99, 1.99, 2.04, 2.06]}, "guest_off_its_site_Å": 0.14, "largest_move_of_a_host_atom_Å": 0.5, "the_cell's_moment_μB": 2, "moment_on_the_guest_μB": 0.36, "highest_filled_orbital": {"eV": 0.67, "percent_on_the_guest": 21}, "lowest_empty_orbital": {"eV": 0.86, "percent_on_the_guest": 20}}, "0": {"nearest_atoms_Å": {"N": [1.98, 2.0, 2.04, 2.05]}, "guest_off_its_site_Å": 0.18, "largest_move_of_a_host_atom_Å": 0.57, "percent_of_the_trapped_carrier_on_the_guest": 25}, "-1": {"nearest_atoms_Å": {"N": [2.01, 2.01, 2.02, 2.03]}, "guest_off_its_site_Å": 0.03, "largest_move_of_a_host_atom_Å": 0.47, "the_cell's_moment_μB": 0, "highest_filled_orbital": {"eV": 1.49, "percent_on_the_guest": 24}, "lowest_empty_orbital": {"eV": 5.82, "percent_on_the_guest": 3}}}}, "HSE06": {"moments_and_shares": "Hirshfeld's and Voronoi's, in our DFT code", "nearest_atoms_of_the_replaced_atom_Å": {"N": [1.56, 1.56, 1.56, 1.56]}, "by_charge": {"+2": {"is_settled": false, "nearest_atoms_Å": {"N": [2.01, 2.02, 2.06, 2.06]}, "guest_off_its_site_Å": 0.07, "largest_move_of_a_host_atom_Å": 0.49, "the_cell's_moment_μB": 3, "moment_on_the_guest_μB": 0.27, "highest_filled_orbital": {"eV": 0.48, "percent_on_the_guest": 10}, "lowest_empty_orbital": {"eV": 1.53, "percent_on_the_guest": 8}}, "+1": {"is_settled": false, "nearest_atoms_Å": {"N": [1.98, 1.99, 2.06, 2.07]}, "guest_off_its_site_Å": 0.26, "largest_move_of_a_host_atom_Å": 0.55, "the_cell's_moment_μB": 0, "highest_filled_orbital": {"eV": 0.67, "percent_on_the_guest": 8}, "lowest_empty_orbital": {"eV": 2.13, "percent_on_the_guest": 11}}, "0": {"is_settled": false, "nearest_atoms_Å": {"N": [1.96, 1.97, 2.07, 2.07]}, "guest_off_its_site_Å": 0.25, "largest_move_of_a_host_atom_Å": 0.54, "the_cell's_moment_μB": 1, "moment_on_the_guest_μB": 0.12, "highest_filled_orbital": {"eV": 0.93, "percent_on_the_guest": 10}, "lowest_empty_orbital": {"eV": 2.6, "percent_on_the_guest": 13}}, "-1": {"is_settled": false, "nearest_atoms_Å": {"N": [2.01, 2.02, 2.03, 2.03]}, "guest_off_its_site_Å": 0.03, "largest_move_of_a_host_atom_Å": 0.47, "the_cell's_moment_μB": 0, "highest_filled_orbital": {"eV": 1.42, "percent_on_the_guest": 11}, "lowest_empty_orbital": {"eV": 6.65, "percent_on_the_guest": 1}}}}, "DD-RSH-CAM": {"moments_and_shares": "Hirshfeld's and Voronoi's, in our DFT code", "nearest_atoms_of_the_replaced_atom_Å": {"N": [1.56, 1.56, 1.56, 1.56]}, "by_charge": {"+3": {"is_settled": false, "nearest_atoms_Å": {"N": [2.04, 2.04, 2.05, 2.06]}, "guest_off_its_site_Å": 0.01, "largest_move_of_a_host_atom_Å": 0.5, "the_cell's_moment_μB": 2, "moment_on_the_guest_μB": 0.19, "highest_filled_orbital": {"eV": -0.41, "percent_on_the_guest": 0}, "lowest_empty_orbital": {"eV": 2.34, "percent_on_the_guest": 12}}, "+2": {"is_settled": false, "nearest_atoms_Å": {"N": [2.03, 2.03, 2.04, 2.05]}, "guest_off_its_site_Å": 0.11, "largest_move_of_a_host_atom_Å": 0.52, "the_cell's_moment_μB": 3, "moment_on_the_guest_μB": 0.28, "highest_filled_orbital": {"eV": 0.24, "percent_on_the_guest": 8}, "lowest_empty_orbital": {"eV": 2.67, "percent_on_the_guest": 11}}, "+1": {"is_settled": false, "nearest_atoms_Å": {"N": [1.98, 1.99, 2.06, 2.07]}, "guest_off_its_site_Å": 0.26, "largest_move_of_a_host_atom_Å": 0.56, "the_cell's_moment_μB": 0, "highest_filled_orbital": {"eV": 0.62, "percent_on_the_guest": 7}, "lowest_empty_orbital": {"eV": 3.27, "percent_on_the_guest": 12}}, "0": {"is_settled": false, "nearest_atoms_Å": {"N": [1.96, 1.96, 2.07, 2.07]}, "guest_off_its_site_Å": 0.26, "largest_move_of_a_host_atom_Å": 0.55, "the_cell's_moment_μB": 1, "moment_on_the_guest_μB": 0.12, "highest_filled_orbital": {"eV": 1.05, "percent_on_the_guest": 9}, "lowest_empty_orbital": {"eV": 3.55, "percent_on_the_guest": 13}}, "-1": {"is_settled": false, "nearest_atoms_Å": {"N": [2.01, 2.02, 2.03, 2.03]}, "guest_off_its_site_Å": 0.03, "largest_move_of_a_host_atom_Å": 0.47, "the_cell's_moment_μB": 0, "highest_filled_orbital": {"eV": 1.36, "percent_on_the_guest": 11}, "lowest_empty_orbital": {"eV": 7.43, "percent_on_the_guest": 1}}}}}, "structure": {"host": {"relaxed_in": "r²SCAN", "relaxed_by": "our DFT code", "cell": {"a": 3.61}, "sites": [["B", "4a", 0, 0, 0], ["N", "4c", 0.25, 0.25, 0.25]], "starting_structure": "a measured one from the Crystallography Open Database"}, "defect_in_r²SCAN": {"supercell_vectors_Å": [[-7.219, 0.0, 7.219], [0.0, 7.219, 7.219], [-7.219, 7.219, 0.0]], "the_16_nearest_atoms_from_the_guest_by_charge_Å": {"+2, not settled": [["N", 1.2, 1.18, 1.1], ["N", -1.18, -1.19, 1.1], ["N", -1.15, 1.15, -1.23], ["N", 1.17, -1.17, -1.24], ["B", 0.03, 1.87, 1.81], ["B", -1.87, -0.03, 1.81], ["B", -0.02, -1.88, 1.81], ["B", 1.88, 0.02, 1.81], ["B", -1.86, 1.86, -0.08], ["B", 1.87, -1.87, -0.08], ["B", -1.87, -1.88, -0.05], ["B", 1.88, 1.87, -0.05], ["B", 0.0, 1.86, -1.93], ["B", -1.86, 0.0, -1.93], ["B", 0.02, -1.87, -1.93], ["B", 1.87, -0.02, -1.93]], "+1, not settled": [["N", -1.21, -1.2, 1.02], ["N", 1.21, 1.21, 1.02], ["N", 1.12, -1.12, -1.29], ["N", -1.13, 1.13, -1.3], ["B", 1.88, 0.05, 1.73], ["B", -0.05, -1.88, 1.73], ["B", 0.04, 1.89, 1.73], ["B", -1.89, -0.04, 1.72], ["B", 1.85, -1.85, -0.18], ["B", -1.85, 1.85, -0.18], ["B", -1.88, -1.87, -0.12], ["B", 1.88, 1.88, -0.12], ["B", 0.02, -1.84, -2.0], ["B", 1.85, -0.02, -2.0], ["B", -1.85, 0.02, -2.0], ["B", -0.02, 1.85, -2.0]], "0": [["N", 1.17, -1.06, -1.21], ["N", -1.25, -0.98, 1.22], ["N", 1.04, 1.3, 1.17], ["N", -1.19, 1.28, -1.07], ["B", 1.83, -1.73, 0.01], ["B", -0.04, -1.73, -1.85], ["B", -0.13, -1.69, 1.92], ["B", -1.94, -1.69, 0.1], ["B", 1.82, 0.14, -1.85], ["B", 1.77, 0.22, 1.9], ["B", -1.92, 0.21, -1.8], ["B", 1.77, 2.01, 0.09], ["B", -0.12, 2.01, -1.79], ["B", -1.94, 0.12, 1.91], ["B", -0.03, 2.01, 1.89], ["B", -1.91, 2.0, 0.01]], "-1": [["N", 1.17, 1.17, 1.14], ["N", -1.17, -1.18, 1.14], ["N", -1.16, 1.15, -1.19], ["N", 1.16, -1.16, -1.19], ["B", 0.06, 1.85, 1.83], ["B", -1.86, -0.06, 1.83], ["B", 1.86, 0.06, 1.83], ["B", -0.06, -1.86, 1.83], ["B", -1.85, 1.85, -0.09], ["B", 1.86, 1.85, 0.03], ["B", 1.85, -1.86, -0.09], ["B", -1.86, -1.86, 0.03], ["B", -0.06, 1.85, -1.88], ["B", -1.85, 0.05, -1.88], ["B", 1.85, -0.06, -1.88], ["B", 0.06, -1.86, -1.88]]}}}, "notes": {"on all the methods": ["Charges from +3 to −1 were calculated, in a supercell of 128 atoms whose images lie 10.2 Å apart. There, at one mean-value k-point, away from Γ, VASP relaxed 41 defect structures with PBEsol, and then, with r²SCAN, the best at each charge that the defect held. A relaxation stops, often at its first step in the second functional, once it is predicted to gain under 4 meV more in the first or 8 meV in the second (16 after its first step), and that gain is counted. One that runs out of steps may have up to 50 meV left. The size correction (after Kumagai and Oba) uses a static permittivity of 6.9. Of the structures in PBEsol, 24 began from random distortions, at charges of +2, +1, 0 and −1, and one of these came to no usable end. Where PBEsol left other forms near the best there, the lowest few were relaxed in r²SCAN too. That stage found no clearly lower state that is counted.", "Only the nearest neighbours are listed, so longer bonds may be left out.", "Every value leaves out spin–orbit coupling, which in r²SCAN hardly changes the host's gap.", "The host was relaxed with its symmetry kept. On a coarser k-mesh that both codes took, VASP's gap with the supercell's PAW files differs from our DFT code's in HSE06 by −0.008 eV (−0.1%), and in DD-RSH-CAM by −0.005 eV (−0.1%).", "DD-RSH-CAM's share of exact exchange comes from the electronic permittivity in r²SCAN, and wasn't made self-consistent. Fitted to the screening in the random-phase approximation on r²SCAN's bands, its inverse range is 1.65 Å⁻¹.", "The search can still miss a lower structure. In 91 settled defects of a random sample, twelve further random starting structures at each charge that they held lowered the least energy at some Fermi level by over 0.1 eV in 11, in r²SCAN's first supercell. The median of those falls was 0.4 eV (17% of the gap), and the largest 1.9 eV. Counting unstable charges too, 27 of 424 states fell by over 0.1 eV. This record's values include no such further random structures.", "To scale any error here, 0.1 eV is 1.7% of this crystal's gap in HSE06. The tests and other runs of ours that the methods' notes cite mostly used earlier builds of the programs."], "on r²SCAN": ["At a charge of +1, HSE06's search found another spin lower, by up to 0.37 eV. That may not have been run or counted in r²SCAN, so its energy there may be too high, and a level wrong or missing.", "Aligned by the mean electrostatic potential, HSE06's valence-band top lies 0.70 eV below r²SCAN's, and its conduction-band bottom 0.11 eV above r²SCAN's, whose gap is 4.98 eV with the supercell's settings. Unless it is said below, a deep level stays put while those edges move, so its depth changes by that edge's shift.", "With r²SCAN, VASP also relaxed the states that are stable or nearly so in a larger supercell, of 280 atoms whose images lie 13.0 Å apart, and corrected them likewise. That changed their energies by −0.15 eV at +2, −0.30 eV at +1, −0.46 eV at 0, −0.43 eV at 0 with the hole trapped, −0.59 eV at 0 with the hole trapped in another way and −0.85 eV at −1. The results include those changes, while the structures are the first cell's. Any other charge takes the change of the nearest one that was repeated without a trapped carrier. Counting from the valence-band top, the first cell alone gave (+2/+1) at 0.63 eV; (+1/0) unsettled at 1.25 eV; (0/−1) at 2.68 eV. Not all of that is settled. A still larger cell might move (+2/+1), (0/−1) and the formation energy by up to as much again, either way.", "At the level (0/−1) the hole is localised on and around one N (one with 3 B and 1 Sr neighbours). Its energy is taken from the orbital that it empties, in the distorted cell with that orbital filled, since r²SCAN would spread it out, and moves with the valence-band top from r²SCAN to HSE06.", "At a charge of −1, it has 4 N at 2.02 Å, where B had 4 N at 1.56 Å. At a charge of +1, with two unpaired electrons and 69% of the atoms' spin on one Sr and four N, it has 4 N at 1.99 to 2.06 Å, where B had 4 N at 1.56 Å. At a charge of +2, with three unpaired electrons and 67% of the atoms' spin on one Sr and four N, it has 4 N at 2.01 to 2.06 Å, where B had 4 N at 1.56 Å. At a charge of 0 the defect has the localised hole. 46% of its orbital is on one N, with 25% on one Sr and 6% on another N nearby. The first N's 3 bonds to B, of 1.47 Å, lengthen by 0.05 Å, and its bond to Sr, of 2.03 Å, shortens by 0.05 Å.", "At a charge of 0 the defect can capture an electron from the conduction-band bottom, which frees 3.49 eV. The atoms then move, by 1.9 amu^½ Å in mass-weighted distance, and give 0.66 eV to phonons, so the emission peaks at 2.83 eV. That relaxation includes its change of −0.01 eV from the first supercell to the larger one in r²SCAN, since that cell changed the two charges' energies unequally. Of the first supercell's 0.67 eV, 0.17 eV is the correction for the cell's size, mostly for the ions' polarisation beyond it. The motion and its forces are only those within the cell. By the forces that set off that motion, the phonons' mean energy is 108 meV, and so the Huang–Rhys factor is 6.1. That makes the band 0.63 eV wide at half its height in the cold, and 0.64 eV at 300 K. The two states' parabolas cross 3.0 eV up, which is the classical barrier to capture without light. Any error in HSE06's gap passes into these energies. Stiff modes rule the phonons' mean energy, so the Huang–Rhys factor is a lower bound. In our tests of an earlier version of this method in GaN, emission peaks were 0.15 to 0.9 eV too low, or 4 to 26% of its gap.", "The spin isn't settled, since in the first supercell, with no unpaired electrons the charge of +1 lies only about 0.05 eV higher than with two.", "At a charge of +1 the second hole comes out 1.23 eV less deep than the first, but from plain r²SCAN, which tends to spread such carriers. So that charge may well lie lower, and its energy and levels aren't settled. Whether a charge more positive than +1 is stable isn't known, since that turns on an energy that this method can't give.", "These numbers aren't settled, and are only for information. With the Fermi level at the valence-band top, the formation energy came out at 13.88 eV at a charge of +3, 13.38 eV at +2 and 13.86 eV at +1. Counted from the valence-band top, the runs put the level (+2/+1) at 0.48 eV and the level (+1/0) at 1.07 eV.", "N₂ is taken as no richer than at 1000 K and 1 bar, and all else is at 0 K.", "The supercell's shape and volume were held, and the strain around this Sr reaches its images, so the formation energies may be too high or too low.", "HSE06 often makes so wide a gap too narrow, by a few tenths of an eV or, in the widest, by over 2 eV, so levels may lie further from one edge or both than is given, and one just inside the true gap may be missed. The edges' error also passes into the formation energies of charged states, and of those with a shallow or localised carrier.", "The chemical potentials rest on energies at 0 K in r²SCAN, by our DFT code, of the elements, the host and any competing phases, each relaxed within its symmetry and searched for lower magnetic states in small cells. Those phases were picked from lists of known and predicted crystals by earlier calculations and learned potentials' estimates, so one may have been missed. Unmeasured cells that seem to be only the host with a little of the guest weren't counted.", "The potentials depend on a compound of which our lists have no measured structure. If it isn't really so stable, the defect would usually cost less.", "At a charge of 0 and −1 the larger supercell changed the energy by far more than is usual, so the two cells may have relaxed to different structures, and the energies and levels there are less sure."], "on HSE06": ["Our DFT code then relaxed the perfect cell and nine of the defect's structures in HSE06, on the same lattice. The perfect cell's atoms hardly moved. The valence-band top is the perfect cell's highest level, moved by HSE06's step from its k-point to the true top, and the gap of 5.8 eV is HSE06's by our DFT code.", "The study in r²SCAN has these doubts. At a charge of +1 the second hole comes out 1.23 eV less deep than the first, but from plain r²SCAN, which tends to spread such carriers. So that charge may well lie lower, and its energy and levels aren't settled. Whether a charge more positive than +1 is stable isn't known, since that turns on an energy that this method can't give. The hybrid started only from its structures and what those became in the other hybrid, so a level beside a charge of +1 isn't settled here either.", "At each structure's end our DFT code searched for a lower electronic state, with the net spin free. The atoms were held in that search, so it can miss a state that is lower only once they have moved. At a charge of +1 the state that counts is that search's, with opposed moments and no net spin, and lies 0.37 eV below the state with no net spin from which the search began, which is part of its gain on relaxing.", "At a charge of +2 the defect was also relaxed from the structure and spin that it has in DD-RSH-CAM, which gave no clearly lower state that it holds tightly.", "With r²SCAN, VASP also relaxed the states that are stable or nearly so in a larger supercell, of 280 atoms whose images lie 13.0 Å apart, and corrected them likewise. That changed their energies by −0.15 eV at +2, −0.30 eV at +1, −0.59 eV at 0 and −0.85 eV at −1. HSE06 wasn't run in that cell, and its energies at those charges are given the same changes. A still larger cell might move a level by up to as much again, either way. Any other charge takes the change of the nearest one that was repeated without a trapped carrier. Where its own hole is spread and not trapped, that state takes the change of the one without it.", "As the Fermi level rises through the gap, the defect's charge seems to go from +2 to +1, then 0, then −1. (+2/+1) isn't settled, and came out 0.12 eV above the valence-band top and 5.67 eV below the conduction-band bottom. (+1/0) isn't settled, and came out 0.84 eV above the valence-band top and 4.95 eV below the conduction-band bottom. (0/−1) lies 1.96 eV above the valence-band top and 3.83 eV below the conduction-band bottom.", "Counting from the valence-band top, the study from r²SCAN's energies, in the same gap, has (+2/+1) at 0.48 eV; (+1/0) unsettled at 1.07 eV; (0/−1) at 2.30 eV. That study's energy at a charge of 0 isn't plain r²SCAN's, whose self-interaction tends to spread a carrier. The trapped hole's energy is taken from its orbital, as calculated in the same structure without that carrier. Not all of that study's levels are settled.", "At a charge of −1, it has 4 N at 2.02 Å, where B had 4 N at 1.56 Å. At a charge of 0, with one unpaired electron and 70% of the atoms' spin on two N and one Sr, it has 4 N at 1.96 to 2.07 Å, where B had 4 N at 1.56 Å. At a charge of +1, it has 4 N at 1.98 to 2.07 Å, where B had 4 N at 1.56 Å, and lies 0.3 Å off the site. At a charge of +2, with three unpaired electrons and 65% of the atoms' spin on four N and one Sr, it has 4 N at 2.01 to 2.06 Å, where B had 4 N at 1.56 Å.", "The defect's own relaxation in HSE06 gained 0.20 eV at +3, 0.02 eV at +2, 0.39 eV at +1, 0.01 eV at 0 and 0.01 eV at −1. With self-interaction taken out, the study in r²SCAN traps a hole 2.30 eV from the valence-band top, at a charge of 0. Methods can differ by half an eV or more on such a carrier, even on one structure.", "At a charge of 0 the defect can capture an electron from the conduction-band bottom, which frees 3.83 eV. The atoms then move, by 2.2 amu^½ Å in mass-weighted distance, and give 0.74 eV to phonons, so the emission peaks at 3.10 eV. Of that relaxation, 0.17 eV is the correction for the cell's size, mostly for the ions' polarisation beyond it. The motion and its forces are only those within the cell. By the forces that set off that motion, the phonons' mean energy is 94 meV, and so the Huang–Rhys factor is 7.8. That makes the band 0.62 eV wide at half its height in the cold, and 0.64 eV at 300 K. The two states' parabolas cross 3.3 eV up, which is the classical barrier to capture without light. Any error in HSE06's gap passes into these energies. Stiff modes rule the phonons' mean energy, so the Huang–Rhys factor is a lower bound. This hybrid's light, as it's calculated here, wasn't checked against measurement.", "That near the valence-band top, and at so high a charge, (+2/+1) may not lie in the gap at all, given the error of the correction for the cell's size.", "HSE06 often makes so wide a gap too narrow, by a few tenths of an eV or, in the widest, by over 2 eV, so levels may lie further from one edge or both than is given, and one just inside the true gap may be missed.", "The search can miss holes that are trapped on separate anions, and the hybrid was given a further start for them only where its notes say so, on one choice of atoms. So a state with several holes may lie lower than any here, by some tenths of an eV or more, which would move or add levels on the valence band's side.", "This Sr has no valence electron left to give once the defect's charge is −1, so at +1 the further holes are on the host's atoms.", "At a charge of 0 and −1 the larger supercell changed the energy by far more than is usual, so the two cells may have relaxed to different structures, and the energies and levels there are less sure. The capture's numbers may then be far off, since its energy includes that change, and its relaxation is the first cell's."], "on DD-RSH-CAM": ["Our DFT code then relaxed the perfect cell and nine of the defect's structures in DD-RSH-CAM, on the same lattice. The perfect cell's atoms hardly moved. The valence-band top is the perfect cell's highest level, moved by DD-RSH-CAM's step from its k-point to the true top, and the gap of 6.5 eV is DD-RSH-CAM's by our DFT code. DD-RSH-CAM's share of exact exchange falls from 100% at short range to 22% at long range, which is the inverse of the crystal's electronic permittivity, and is half way between at 0.3 Å.", "The study in r²SCAN has these doubts. At a charge of +1 the second hole comes out 1.23 eV less deep than the first, but from plain r²SCAN, which tends to spread such carriers. So that charge may well lie lower, and its energy and levels aren't settled. Whether a charge more positive than +1 is stable isn't known, since that turns on an energy that this method can't give. The hybrid started only from its structures and what those became in the other hybrid, so a level beside a charge of +1 isn't settled here either.", "At each structure's end our DFT code searched for a lower electronic state, with the net spin free. The atoms were held in that search, so it can miss a state that is lower only once they have moved. At a charge of +1 the state that counts is that search's, with opposed moments and no net spin, and lies 0.54 eV below the state with no net spin from which the search began, which is part of its gain on relaxing.", "At a charge of +2 the defect was also relaxed from the structure and spin that it has in HSE06, which gave no clearly lower state that it holds tightly.", "With r²SCAN, VASP also relaxed the states that are stable or nearly so in a larger supercell, of 280 atoms whose images lie 13.0 Å apart, and corrected them likewise. That changed their energies by −0.15 eV at +2, −0.30 eV at +1, −0.59 eV at 0 and −0.85 eV at −1. DD-RSH-CAM wasn't run in that cell, and its energies at those charges are given the same changes. A still larger cell might move a level by up to as much again, either way. Any other charge takes the change of the nearest one that was repeated without a trapped carrier. Where its own hole is spread and not trapped, that state takes the change of the one without it.", "As the Fermi level rises through the gap, the defect's charge seems to go from +3 to +2, then +1, then 0, then −1. (+3/+2) isn't settled, and came out 0.01 eV above the valence-band top and 6.53 eV below the conduction-band bottom. (+2/+1) isn't settled, and came out 0.66 eV above the valence-band top and 5.88 eV below the conduction-band bottom. (+1/0) isn't settled, and came out 1.45 eV above the valence-band top and 5.09 eV below the conduction-band bottom. (0/−1) lies 2.38 eV above the valence-band top and 4.16 eV below the conduction-band bottom.", "Counting from the valence-band top, the study from r²SCAN's energies, in HSE06's gap of 5.8 eV, has (+2/+1) at 0.48 eV; (+1/0) unsettled at 1.07 eV; (0/−1) at 2.30 eV. That puts (+2/+1) 5.31 eV and (0/−1) 3.49 eV below HSE06's conduction-band bottom. That study's energy at a charge of 0 isn't plain r²SCAN's, whose self-interaction tends to spread a carrier. The trapped hole's energy is taken from its orbital, as calculated in the same structure without that carrier. Not all of that study's levels are settled.", "At a charge of −1, it has 4 N at 2.02 Å, where B had 4 N at 1.56 Å. At a charge of 0, with one unpaired electron and 61% of the atoms' spin on two N, it has 4 N at 1.96 to 2.07 Å, where B had 4 N at 1.56 Å, and lies 0.3 Å off the site. At a charge of +1, it has 4 N at 1.98 to 2.07 Å, where B had 4 N at 1.56 Å, and lies 0.3 Å off the site. At a charge of +2, with three unpaired electrons and 70% of the atoms' spin on three N and one Sr, it has 4 N at 2.04 Å, where B had 4 N at 1.56 Å. At a charge of +3, with two unpaired electrons and 67% of the atoms' spin on four N, it has 4 N at 2.05 Å, where B had 4 N at 1.56 Å.", "The defect's own relaxation in DD-RSH-CAM gained 0.27 eV at +3, 0.23 eV at +2, 0.78 eV at +1, 0.02 eV at 0 and 0.01 eV at −1. With self-interaction taken out, the study in r²SCAN traps a hole 2.30 eV from the valence-band top, at a charge of 0. Methods can differ by half an eV or more on such a carrier, even on one structure.", "At a charge of 0 the defect can capture an electron from the conduction-band bottom, which frees 4.16 eV. The atoms then move, by 2.3 amu^½ Å in mass-weighted distance, and give 0.79 eV to phonons, so the emission peaks at 3.37 eV. Of that relaxation, 0.17 eV is the correction for the cell's size, mostly for the ions' polarisation beyond it. The motion and its forces are only those within the cell. By the forces that set off that motion, the phonons' mean energy is 95 meV, and so the Huang–Rhys factor is 8.3. That makes the band 0.65 eV wide at half its height in the cold, and 0.66 eV at 300 K. The two states' parabolas cross 3.6 eV up, which is the classical barrier to capture without light. Any error in DD-RSH-CAM's gap passes into these energies. Stiff modes rule the phonons' mean energy, so the Huang–Rhys factor is a lower bound. This hybrid's light, as it's calculated here, wasn't checked against measurement.", "That near the valence-band top, and at so high a charge, (+3/+2) may not lie in the gap at all, given the error of the correction for the cell's size.", "The search can miss holes that are trapped on separate anions, and the hybrid was given a further start for them only where its notes say so, on one choice of atoms. So a state with several holes may lie lower than any here, by some tenths of an eV or more, which would move or add levels on the valence band's side.", "This Sr has no valence electron left to give once the defect's charge is −1, so at +1 the further holes are on the host's atoms.", "At a charge of 0 and −1 the larger supercell changed the energy by far more than is usual, so the two cells may have relaxed to different structures, and the energies and levels there are less sure. The capture's numbers may then be far off, since its energy includes that change, and its relaxation is the first cell's."]}, "run_times": ["HSE06 single point, with a search for lower states, in our DFT code, 2 runs (128 atoms): 82 to 215 s each on 8 vCPUs (AMD EPYC).", "HSE06 relaxation, with a search for lower states, in our DFT code, 10 runs (128 atoms): 81 to 4,296 s each on 8 vCPUs (AMD EPYC, Intel Xeon).", "HSE06 band edges of the host in our DFT code (2 atoms): 5 s on 16 vCPUs (AMD EPYC).", "DD-RSH-CAM single point, with a search for lower states, in our DFT code, 2 runs (128 atoms): 171 to 271 s each on 8 vCPUs (AMD EPYC, Intel Xeon).", "DD-RSH-CAM relaxation, with a search for lower states, in our DFT code, 10 runs (128 atoms): 178 to 7,689 s each on 8 vCPUs (AMD EPYC, Intel Xeon).", "DD-RSH-CAM band edges of the host in our DFT code (2 atoms): 8 s on 16 vCPUs (AMD EPYC).", "HSE06 single point of a reference in our DFT code, 2 runs (1 to 12 atoms): 19 to 29 s each on 8 vCPUs (AMD EPYC).", "r²SCAN single point, with a search for lower states, in our DFT code, 5 runs (128 atoms): 38 to 164 s each on 8 vCPUs (AMD EPYC, Intel Xeon).", "r²SCAN single point of a reference in our DFT code, 2 runs (1 to 12 atoms): 3 to 7 s each on 8 vCPUs (AMD EPYC)."]}